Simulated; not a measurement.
{"formula": "LaSbS2Br2", "space_group": "P2_1/c", "property": "the gap and the moments in a hybrid functional", "method": {"name": "a hybrid functional, starting from the crystal as relaxed in r²SCAN+rVV10", "program": "dft", "settings": {"hybrid": "PBE0"}, "run_in": "PBE0", "as_run": ["The DFT code calculated the crystal as relaxed in r²SCAN+rVV10, with no atom moved, in PBE0, which has 25% exact exchange at every range, with the rest of exchange and correlation from PBE."], "in_general": "Bands and any moments are made self-consistent in the hybrid from the ground state's magnetic order, with atoms held and without spin–orbit coupling. The less a crystal screens, the more exact exchange it needs. In our tests against 125 nonmagnetic solids' measured gaps, HSE06 was mostly nearer where PBE0 gave under 5 eV, which averaged 0.5 too wide. PBE0 was nearer above. Beyond 6.5 eV both fell short. The DFT code gives the levels and the moments, and our own scripts find the band edges among them."}, "notes": ["The DFT code calculated the crystal as relaxed in r²SCAN+rVV10, with no atom moved, in PBE0, which has 25% exact exchange at every range, with the rest of exchange and correlation from PBE."], "values": {"band_gap_by_PBE0_in_eV": 3.68}, "structure": {"cell": {"a": 8.796, "b": 9.226, "c": 17.235, "beta": 104.43}, "sites": [["La", "4e", 0.1125, 0.1307, 0.2354], ["La", "4e", 0.3775, 0.6239, 0.256], ["Sb", "4e", 0.2277, 0.6584, 0.9462], ["Sb", "4e", 0.2328, 0.0464, 0.9569], ["S", "4e", 0.0287, 0.6498, 0.4492], ["S", "4e", 0.1613, 0.6699, 0.8017], ["S", "4e", 0.1644, 0.0703, 0.8121], ["S", "4e", 0.4262, 0.6481, 0.4483], ["Br", "4e", 0.0532, 0.617, 0.1261], ["Br", "4e", 0.3375, 0.5668, 0.6573], ["Br", "4e", 0.3419, 0.1801, 0.6647], ["Br", "4e", 0.4223, 0.1208, 0.3685]], "relaxed_in": "r²SCAN+rVV10", "starting_structure": "a measured one from the Crystallography Open Database"}, "notes_on_the_results": {"notes": ["Band gap (PBE0): 3.68 eV, indirect, from a point near k = (0.47, 0.21, 0.14) to a point near k = (0.27, 0, −0.56). At their nearest, the two edges' k-points lie 0.22 Å⁻¹ apart. The least direct gap is 3.73 eV, at a point near k = (0.39, 0, −0.61). r²SCAN+rVV10's own gap is 2.45 eV, and its least direct gap is 2.49 eV. Here k is in the reciprocal axes of the conventional cell."]}, "run_times": {"this_calculation": ["PBE0 single point with band energies (48 atoms, 4 k-points, bands at 9 k-points): 7.5 min on 32 vCPUs (Intel Xeon)."]}}